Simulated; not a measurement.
{"formula": "YTi2Co3", "space_group": "P4/mmm", "property": "optical response and colour of a metal", "method": {"name": "r²SCAN", "program": "dft", "known_error": "In our tests on 21 metals, its reflectance near 633 nm missed the measured one by 4 percentage points in the median, but by 19 to 28 in copper, TiN and AuAl₂, and in an earlier test by 38 in VN."}, "notes": ["The spectrum is that of independent particles, without local fields or spin–orbit coupling. The free electrons' damping isn't calculated, but taken as 0.1 eV. The transitions between bands are smeared by 0.1 eV, and their lifetimes, which would smooth peaks and dips, are left out.", "A reflectance is a flat surface's at normal incidence, and the colour is that of its mirror reflection in daylight. They and ε are means over polarisations. The film is free-standing and has that mean ε, and the sunlight is AM1.5G. The sphere is far smaller than the wavelength, and a value for a range is a mean over photon energy.", "These are the figures of the magnetic order that is given, and can change much with that order. The plasma energy and colour can be far off if the moments are false.", "The lowest plasmon is taken as the first energy at which ε₁ rises through zero with an ε₂ under 2, or under 5 if that zero is sharp. The strongest peak of energy loss can lie far higher. Over 8 eV ε₁ often grazes zero, so the plasmon can be many eV wide, and another zero could have counted. Its energy hasn't been tested against measurement.", "The remaining notes are on the crystal's structure and ground state.", "r²SCAN puts the magnetic metals Cr, Fe and Co too low in energy beside many of their compounds, so one that has been made can seem unstable, most of all where that element is among its competing phases.", "r²SCAN can give a metal moments that are too large, or that the real one lacks, and can choose the wrong order."], "structure": {"cell": {"a": 3.079, "c": 9.555}, "sites": [["Y", "1a", 0, 0, 0], ["Ti", "2g", 0, 0, 0.3435], ["Co", "1d", 0.5, 0.5, 0.5], ["Co", "2h", 0.5, 0.5, 0.2073]], "relaxed_in": "r²SCAN", "starting_structure": "a calculated one from the Alexandria database"}, "values": {"unscreened_plasma_energy_of_free_electrons_eV": 3.57, "least_unscreened_plasma_energy_over_polarisations_eV": 2.33, "polarisation_of_plasmon_and_onset": "across c", "lowest_plasmon_eV": 14.4, "interband_onset_eV": null, "reflectance_percent": {"450 nm": 54, "550 nm": 51, "633 nm": 50, "650 nm": 51}, "permittivity_at_633_nm": {"ε1": 9.5, "ε2": 22}, "interband_ε2": {"0.5 eV": 35, "0.75 eV": 29, "1 eV": 19, "1.25 eV": 15, "1.5 eV": 20, "2 eV": 21, "3 eV": 22, "5 eV": 8.7}, "colour_CIELAB": {"L*": 77, "a*": 0, "b*": -3, "C*": 3}, "sunlight_absorbed_by_an_opaque_piece_percent": 47, "daylight_through_a_10_nm_film_percent": 19, "width_of_hyperbolic_range_eV": 0.0, "absorption_of_a_small_sphere_in_water_um2_per_um3": {"400 to 700 nm": 9.6, "700 to 1350 nm": 5.2}, "mean_interband_ε2_from_800_to_2500_nm": 22}, "ground_state": {"method": "r²SCAN", "program": "dft", "energy_above_hull_meV_per_atom": 40, "magnetic_order": "ferromagnetic"}, "notes_on_the_results": {"notes": ["The free electrons' plasma energy is 3.57 eV (4.0 across c and 2.3 along c). The plasmon is given for light polarised across c, where the crystal conducts best. That polarisation's ε₁ first rises through zero at 1.07 eV, but with an ε₂ of 13 that is too damped to count as a plasmon. The lowest zero that is sharp, or has little loss, is the plasmon at 14.40 eV.", "Up to 8 eV, the mean ε₂ of the transitions between bands has a local peak of 24 at 2.6 eV. For light polarised across c, the ε₂ of the transitions between bands is already over 1 at 0.3 eV, the lowest energy that is looked at, so no onset is given. A clear window, in which it stays under 1 just above the plasmon, is looked for only where the plasmon lies under 5 eV.", "Between 0.5 and 5 eV, a small sphere of it in water absorbs with its most prominent peak at 1.08 eV, where its cross-section for each volume is 6.8 μm² per μm³ and ε is 0.55 + 13i for the polarisation that absorbs most. By 5 eV that cross-section has risen further, to 62. The sphere's plasmon needs ε₁ near −3.5 and a small ε₂.", "From 0.49 eV to 1.07 eV, ε₁ is negative for one polarisation and positive for another, and that is the widest of several such stretches. But to count as hyperbolic it has to be larger in size than ε₂ in both, and no such range is 0.05 eV wide. Within that stretch it comes nearest at 0.68 eV, where ε is −20 + 29i across c and 18 + 37i along c."]}, "run_times": {"this_property": ["r²SCAN single point with independent-particle optics (6 atoms, 972 k-points, 106 bands, k·p interpolation between the k-points, spin-polarised): 2.0 min on 4 vCPUs (AMD EPYC)."]}}